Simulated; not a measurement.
{"formula": "Y6Cu5Ag", "space_group": "Cmmm", "property": "plasma frequency and Fermi velocity", "method": {"name": "r²SCAN", "program": "The DFT code and BoltzTraP2 26.3.1", "known_error": "In our tests on 28 metals, its plasma frequencies missed the measured ones by 13% in the median and were mostly too high, most of all in the magnets Fe and FeSn, at 1.7 and 2.6 times the measured."}, "notes": ["BoltzTraP2 interpolated the bands from 2498 irreducible k-points. The sums over the Fermi surface are at 300 K, without spin–orbit coupling. The plasma frequency is Drude's, unscreened. All electrons are taken to have one mean free path λ, which isn't calculated. Correlations that make electrons heavier are left out."], "values": {"plasma_frequency_eV": 4.8, "rms_fermi_velocity_1e5_m_per_s": 5.91, "resistivity_times_mean_free_path_1e-16_ohm_m2": 13.0, "lowest_plasma_frequency_eV": 4.65, "highest_plasma_frequency_eV": 4.9, "resistivity_times_mean_free_path_along_best_axis_1e-16_ohm_m2": 12.4, "resistivity_times_mean_free_path_along_worst_axis_1e-16_ohm_m2": 14.0}, "structure": {"cell": {"a": 4.937, "b": 14.809, "c": 6.991}, "sites": [["Y", "4k", 0, 0, 0.2432], ["Y", "8n", 0, 0.3305, 0.247], ["Cu", "2b", 0.5, 0, 0], ["Cu", "4i", 0, 0.1654, 0], ["Cu", "4j", 0, 0.1656, 0.5], ["Ag", "2c", 0.5, 0, 0.5]], "relaxed_in": "r²SCAN", "starting_structure": "a calculated one from the Alexandria database"}, "ground_state": {"method": "r²SCAN", "program": "dft", "energy_above_hull_meV_per_atom": 24, "magnetic_order": "none"}, "notes_on_the_results": {"notes": ["The plasma frequency is 4.90 eV along a, 4.85 along b and 4.65 along c, with a root mean square of 4.80. On their own k-mesh, these sums have 0.54 states per eV and atom at the Fermi level.", "The resistivity times λ is 12.4 × 10⁻¹⁶ Ω m² along a, 12.6 along b and 14.0 along c, with a harmonic mean of 13.0."]}, "run_times": {"this_property": ["r²SCAN single point with band energies, 12 runs (12 atoms, 200 k-points): from 10 s (bands at 70 k-points) to 37 s (bands at 833 k-points) on 16 vCPUs (AMD EPYC), summing to 4.6 min.", "BoltzTraP2, band interpolation and Boltzmann transport, 5 runs (12 atoms, 10 bands): from 4 s (70 irreducible k-points) to 43 s (2,498 irreducible k-points) on 4 vCPUs (AMD EPYC), summing to 67 s.", "Together these used 78 vCPU-minutes."]}}